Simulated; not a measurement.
{"formula": "CuZnGaSe3", "space_group": "Cm", "property": "point defect", "of": {"defect": "Zn on Ga's site"}, "method": {"name": "r²SCAN supercell at one k-point, searched from several starting structures in PBEsol, corrected for its size, and set against HSE06's band edges", "program": "VASP 6.6.1, with our DFT code for the band edges and the permittivity, and pydefect 0.10.1 for the correction", "known_error": "This sort of defect wasn't checked systematically, but donors' levels deeper than 0.1 eV were 0.4 eV from measured ones on average, and anion vacancies' 0.6 eV; formation energies were 0.5 eV off for Schottky and Frenkel pairs, nearly all in halides, and a like calculation of neutral oxygen vacancies was 0.8 eV off."}, "notes": ["Charges from +1 to −1 were calculated, in a supercell of 48 atoms whose images lie 9.7 Å apart. There, at one mean-value k-point, away from Γ, VASP relaxed eight defect structures with PBEsol, and then, with r²SCAN, the best at each charge that the defect held. A relaxation stops, often at its first step in the second functional, once it is predicted to gain under 4 meV more in the first or 8 meV in the second, and that gain is counted. One that runs out of steps may have up to 50 meV left. The size correction (after Kumagai and Oba) uses a static permittivity of 10.3 to 10.9 by axis, from our DFT code's perturbation theory with r²SCAN. That functional gives this crystal a direct gap of only 0.43 eV, so the permittivity is a rough one, from a coarse k-mesh that avoids the points of high symmetry.", "Only the nearest neighbours are listed, so longer bonds may be left out.", "The remaining notes are on the crystal's structure and ground state.", "r²SCAN puts Cu's and Ag's filled d levels too high, so such a compound's gap is typically 0.6 to 1.1 eV too narrow, and can close."], "caution": "Some of these results are doubtful; see the notes after them.", "values": {"host_band_gap_eV": 1.19, "stable_charges": [0, -1], "further_charges_may_be_stable": true, "transition_levels": [{"charges": "0/-1", "above_valence_band_eV": null, "below_conduction_band_eV": null}], "formation_energy_with_fermi_level_at_valence_band_top_eV": {"0": 0.2, "-1": 0.51}, "formation_energy_with_fermi_level_in_mid_gap_eV": -0.08, "growth_for_these_energies": {"favours_the_defect": "most", "chemical_potentials_from_elements_at_0_K_eV": {"Zn": -1.22, "Ga": -1.34}, "in_equilibrium_with": ["the phases into which the crystal would decompose, in its place", "solid ZnSe from the Materials Project", "solid CuGaSe₂ from the Materials Project", "solid Cu₂GaSe₃ from OQMD"]}, "opposite_growth": {"chemical_potentials_from_elements_at_0_K_eV": {"Zn": -0.81, "Ga": -0.51}, "in_equilibrium_with": ["the phases into which the crystal would decompose, in its place", "elemental Cu", "solid ZnSe from the Materials Project", "solid CuGaSe₂ from the Materials Project", "solid ZnGa₂Se₄ from the Materials Project"], "adds_to_formation_energy_eV": 0.42}, "unpaired_electrons": {"0": 1, "-1": 0}}, "structure": {"cell": {"a": 13.153, "b": 3.971, "c": 5.63, "beta": 115.33}, "sites": [["Cu", "2a", 0, 0, 0], ["Zn", "2a", 0.3358, 0, 0.3422], ["Ga", "2a", 0.6635, 0, 0.6838], ["Se", "2a", 0.1636, 0, 0.4212], ["Se", "2a", 0.4996, 0, 0.763], ["Se", "2a", 0.8347, 0, 0.0857]], "relaxed_in": "r²SCAN", "starting_structure": "a calculated one from the Materials Project"}, "ground_state": {"method": "r²SCAN", "program": "our DFT code", "energy_above_hull_meV_per_atom": 15, "magnetic_order": "none"}, "notes_on_the_results": {"notes": ["Aligned by the mean electrostatic potential, HSE06's valence-band top lies 0.56 eV below r²SCAN's, and its conduction-band bottom 0.20 eV above r²SCAN's, whose gap is 0.43 eV with the supercell's settings. Unless it is said below, a deep level stays put while those edges move, so its depth changes by that edge's shift.", "It isn't clear whether one of its orbitals shifts with a band edge from r²SCAN to HSE06, which leaves its donor level and its acceptor level unsettled.", "At a charge of −1, it has 4 Se at 2.40 to 2.50 Å, where Ga had 4 Se at 2.38 to 2.48 Å. At a charge of 0, with one unpaired electron and 57% of the atoms' spin on five Cu and one Se, it has 4 Se at 2.41 to 2.49 Å, where Ga had 4 Se at 2.38 to 2.48 Å.", "These energies put the crystal 15 meV per atom above its competing phases of other formulas, which is within the functional's error, so it is taken as level with them, which narrows the chemical potentials' range or fixes them.", "The following capture's numbers are only for information, and aren't settled, since its level may in truth be shallow. At a charge of 0 the defect can capture an electron from the conduction-band bottom, which frees 0.87 eV. The atoms then move, by 0.7 amu^½ Å in mass-weighted distance, and give 0.06 eV to phonons, so the emission peaks at 0.82 eV. Of that relaxation, 0.05 eV is the correction for the cell's size, mostly for the ions' polarisation beyond it. The motion and its forces are only those within the cell. They relax too little within the cell for the phonons' energy to be told from noise, but by a classical estimate the band is 0.13 eV wide at half its height at 300 K. The two states' parabolas cross 3.0 eV up, which is the classical barrier to capture without light. Any error in HSE06's gap passes into these energies.", "These further numbers aren't settled. At a charge of 0 the search for a trapped hole found one that is bound by 0.11 eV, but only 23% of it lies on its leading atom. The distortion that traps the hole costs 0.09 eV, so that its light would peak at 0.99 eV.", "These numbers aren't settled, and are only for information. Counted from the valence-band top, the runs put the level (0/−1) at 0.32 eV.", "With the Fermi level less than 0.68 eV below the conduction-band bottom its energy is below zero, so it would form until it had pushed the Fermi level back."]}, "run_times": {"this_property": ["Our DFT code, r²SCAN single point (6 atoms, 64 k-points): 9 s on 4 vCPUs (AMD EPYC).", "Our DFT code, HSE06 single point with band energies (6 atoms, 135 k-points, bands at 3 k-points): 2.0 min on 16 vCPUs (AMD EPYC).", "Our DFT code, r²SCAN single point with band energies (6 atoms, 135 k-points, bands at 4 k-points): 13 s on 4 vCPUs (AMD EPYC).", "Our DFT code, r²SCAN DFPT permittivity and Born charges with their ground state (6 atoms, 72 k-points): 1.7 min on 16 vCPUs (AMD EPYC).", "Our DFT code, r²SCAN DFPT Γ-point phonons with their ground state (6 atoms, 72 k-points): 6.8 min on 16 vCPUs (AMD EPYC).", "pydefect, finite-size charge corrections, 16 runs: 2 to 3 s each on 4 vCPUs, summing to 36 s.", "Its runs, timed or not, include those on the perfect crystal, and any on an element, but not those behind its hull of competing phases."]}}